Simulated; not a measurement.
{"formula": "YPd2Ga", "space_group": "Pnma", "property": "optical response and colour of a metal", "method": {"name": "r²SCAN", "program": "dft", "known_error": "In our tests on 21 metals, its reflectance near 633 nm missed the measured one by 4 percentage points in the median, but by 19 to 28 in copper, TiN and AuAl₂, and in an earlier test by 38 in VN."}, "notes": ["The spectrum is that of independent particles, without local fields or spin–orbit coupling. The free electrons' damping isn't calculated, but taken as 0.1 eV. The transitions between bands are smeared by 0.1 eV, and their lifetimes, which would smooth peaks and dips, are left out.", "A reflectance is a flat surface's at normal incidence, and the colour is that of its mirror reflection in daylight. They and ε are means over polarisations. The film is free-standing and has that mean ε, and the sunlight is AM1.5G. The sphere is far smaller than the wavelength, and a value for a range is a mean over photon energy.", "The lowest plasmon is taken as the first energy at which ε₁ rises through zero with an ε₂ under 2, or under 5 if that zero is sharp. The strongest peak of energy loss can lie far higher. Over 8 eV ε₁ often grazes zero, so the plasmon can be many eV wide, and another zero could have counted. Its energy hasn't been tested against measurement."], "values": {"unscreened_plasma_energy_of_free_electrons_eV": 3.55, "least_unscreened_plasma_energy_over_polarisations_eV": 2.9, "polarisation_of_plasmon_and_onset": "along b", "lowest_plasmon_eV": 12.43, "interband_onset_eV": null, "reflectance_percent": {"450 nm": 49, "550 nm": 50, "633 nm": 56, "650 nm": 56}, "permittivity_at_633_nm": {"ε1": -3.7, "ε2": 19}, "interband_ε2": {"0.5 eV": 53, "0.75 eV": 35, "1 eV": 33, "1.25 eV": 26, "1.5 eV": 22, "2 eV": 18, "3 eV": 12, "5 eV": 5.9}, "plasmonic_quality_−ε1/ε2_at_633_nm": 0.19, "colour_CIELAB": {"L*": 77, "a*": 2, "b*": 2, "C*": 3}, "sunlight_absorbed_by_an_opaque_piece_percent": 43, "daylight_through_a_10_nm_film_percent": 29, "width_of_hyperbolic_range_eV": 0.0, "absorption_of_a_small_sphere_in_water_um2_per_um3": {"400 to 700 nm": 18, "700 to 1350 nm": 5.6}, "mean_interband_ε2_from_800_to_2500_nm": 31}, "structure": {"cell": {"a": 7.377, "b": 7.095, "c": 5.565}, "sites": [["Y", "4c", 0.0303, 0.25, 0.1434], ["Pd", "8d", 0.181, 0.0522, 0.5908], ["Ga", "4c", 0.3827, 0.25, 0.8582]], "relaxed_in": "r²SCAN", "starting_structure": "a calculated one from the Materials Project"}, "ground_state": {"method": "r²SCAN", "program": "dft", "energy_above_hull_meV_per_atom": 0, "magnetic_order": "none"}, "notes_on_the_results": {"notes": ["The free electrons' plasma energy is 3.55 eV (3.2 along a, 4.4 along b and 2.9 along c). The plasmon is given for light polarised along b, where the crystal conducts best. That polarisation's ε₁ first rises through zero at 2.04 eV, but with an ε₂ of 12 that is too damped to count as a plasmon. The lowest zero that is sharp, or has little loss, is the plasmon at 12.43 eV.", "For light polarised along b, the ε₂ of the transitions between bands is already over 1 at 0.3 eV, the lowest energy that is looked at, so no onset is given. A clear window, in which it stays under 1 just above the plasmon, is looked for only where the plasmon lies under 5 eV.", "At 633 nm, by axis, ε is −5.3 + 25i along a, −1.1 + 12i along b and −4.8 + 21i along c. Depending on the polarisation, it reflects 61% along a, 47% along b and 59% along c, a contrast of 14 points.", "The absorption of a small sphere of it in water has no strong, clear peak between 0.5 and 5 eV, but rises to 73 μm² per μm³ by 5 eV. The sphere's plasmon needs ε₁ near −3.5 and a small ε₂.", "From 4.88 eV to 6.41 eV, ε₁ is negative for one polarisation and positive for another, and that is the widest of several such stretches. But to count as hyperbolic it has to be larger in size than ε₂ in both, and no such range is 0.05 eV wide. Within that stretch it comes nearest at 5.04 eV, where ε is −0.74 + 7.5i along a, −1.2 + 4.9i along b and 0.40 + 5.6i along c."]}, "run_times": {"this_property": ["r²SCAN single point with independent-particle optics (16 atoms, 210 k-points, 145 empty bands): 81 min on 4 vCPUs (AMD EPYC)."]}}